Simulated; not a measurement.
{"formula": "SrCaCdAsP", "space_group": "Cmc2_1", "property": "Bader charges", "method": {"name": "r²SCAN+rVV10, with Bader's analysis of the density", "program": "our DFT code", "known_error": "In our tests on over 100 crystals, our DFT code's and VASP's mean charges of an element differed by 0.01 e in the median, and by about 0.3 e at most, in perchlorates, where our DFT code's match a calculation with all the electrons."}, "notes": ["A Bader charge is not an oxidation state: in a salt it's usually smaller, and in an alloy it also counts how the atoms share the space.", "Our own script averages the atoms' charges, and gives any maximum of the density on a bond between two like atoms of a non-metal or metalloid to those atoms.", "The remaining notes are on the crystal's structure and ground state.", "The gap in r²SCAN+rVV10 is typically 20 to 30% too narrow, by our tests."], "values": {"mean_charges_e": {"Sr": 1.45, "Ca": 1.4, "Cd": 0.29, "As": -1.49, "P": -1.65}, "mean_basin_volumes_Å3": {"Sr": 20.5, "Ca": 13.8, "Cd": 21.7, "As": 37.9, "P": 33.0}}, "structure": {"cell": {"a": 4.319, "b": 17.056, "c": 6.889}, "sites": [["Sr", "4a", 0, 0.1953, 0], ["Ca", "4a", 0, 0.0265, 0.3056], ["Cd", "4a", 0, 0.4032, 0.1415], ["As", "4a", 0, 0.1739, 0.5233], ["P", "4a", 0, 0.4427, 0.5174]], "relaxed_in": "r²SCAN+rVV10", "starting_structure": "a calculated one from the Open Quantum Materials Database"}, "ground_state": {"method": "r²SCAN+rVV10", "program": "our DFT code", "energy_above_hull_meV_per_atom": 1, "magnetic_order": "none"}, "run_times": {"this_property": ["Our DFT code, r²SCAN+rVV10 single point with Bader charges (10 atoms, 162 k-points): 33 s on 4 vCPUs (AMD EPYC)."]}}